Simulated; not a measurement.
{"formula": "SrSn2Se4", "space_group": "Pnma", "property": "spin–orbit splittings at the band edges", "method": {"name": "r²SCAN with spin–orbit coupling", "program": "dft", "known_error": "In our tests on 11 semiconductors with no atom heavier than tellurium, r²SCAN's split-off energies were typically 5% under the measured ones (in Carrier and Wei, arXiv:cond-mat/0403409), while its gaps are usually too narrow, and its spin splittings have had only one test against measurement (Sakano et al., arXiv:1205.3005)."}, "notes": ["The bands, and so the gap, were made self-consistent with spin–orbit coupling, with no atom moved.", "The crystal has an inversion, which with time reversal keeps every level twofold, so no band's spins are split.", "Coordinates of k are in the reciprocal axes of the conventional cell."], "caution": "The crystal's structure or ground state is in some doubt; see the notes after the results.", "values": {"r²SCAN_gap_without_the_coupling_eV": 1.01, "r²SCAN_gap_with_the_coupling_eV": 1.0, "valence_top_at": "Γ", "conduction_bottom_at": "near k = (0, 0, 0.29)", "valence_spin_splitting_meV": 0, "valence_spin_splitting_coefficient_α_eV_Å": 0, "conduction_spin_splitting_meV": 0, "conduction_spin_splitting_coefficient_α_eV_Å": 0}, "structure": {"cell": {"a": 14.968, "b": 8.788, "c": 6.957}, "sites": [["Sr", "4c", 0.229, 0.25, 0.4789], ["Sn", "4a", 0, 0, 0], ["Sn", "4c", 0.4119, 0.25, 0.9038], ["Se", "4c", 0.0673, 0.25, 0.7459], ["Se", "4c", 0.4131, 0.25, 0.265], ["Se", "8d", 0.1662, 0.5261, 0.2429]], "relaxed_in": "r²SCAN+rVV10", "starting_structure": "a calculated one from the Alexandria database"}, "ground_state": {"method": "r²SCAN+rVV10", "program": "dft", "energy_above_hull_meV_per_atom": 66, "magnetic_order": "none"}, "notes_on_the_results": {"notes": ["Without the coupling, neither edge is a threefold level that lies clear of the other bands, so no split-off energy is given.", "The remaining notes are on the crystal's structure and ground state.", "Another structure of this formula, in space group Fdd2, lies 19 meV per atom below the crystal.", "At its size, the gap in r²SCAN+rVV10 is typically 20 to 40% too narrow, by our tests, and can be under half the real one."]}, "run_times": {"this_property": ["r²SCAN single point (28 atoms, 12 k-points): 35 s on 4 vCPUs (Intel Xeon).", "r²SCAN single point (28 atoms, 48 k-points): 29 s on 16 vCPUs (Intel Xeon).", "r²SCAN single point with band energies, 3 runs (28 atoms, 12 k-points): from 32 s (bands at 34 k-points) to 38 s (bands at 51 k-points) on 16 vCPUs (Intel Xeon), summing to 1.7 min.", "r²SCAN+SOC single point with band energies (28 atoms, 12 k-points, with a search for the band edges over many further k-points): 1.9 min on 16 vCPUs (Intel Xeon).", "Together these used 69 vCPU-minutes."]}}